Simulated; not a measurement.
{"formula": "Y2SiO5", "space_group": "Pnma", "property": "Raman spectrum", "method": {"name": "harmonic modes at Γ, from force constants, Born charges and Raman tensors by perturbation theory in r²SCAN, with Placzek's formula for a powder's areas at 532 nm and 300 K, off resonance", "program": "The DFT code, with our own scripts for the modes, their symmetries and their areas", "known_error": "In our tests on 40 insulators, half of 110 measured Raman lines were met within 1.4%, and nine in ten within 7%; the line of largest area was the one that is measured strongest in 8 of 10 crystals (whose spectra we took from memory), and no efficiency was set against a measured one."}, "notes": ["Strongest means of largest area. Widths aren't calculated, and a narrow line may stand taller.", "Only a few kinds of bond are examined in naming a mode's motion, so it may also stretch others.", "The remaining notes are on the crystal's structure and ground state.", "The gap in r²SCAN is typically 20 to 30% too narrow, by our tests."], "caution": "Some of these results are doubtful; see the notes after them.", "structure": {"cell": {"a": 10.12, "b": 3.651, "c": 10.704}, "sites": [["Y", "4c", 0.0999, 0.25, 0.214], ["Y", "4c", 0.1395, 0.25, 0.5527], ["Si", "4c", 0.1827, 0.25, 0.8719], ["O", "4c", 0.0249, 0.25, 0.8436], ["O", "4c", 0.2228, 0.25, 0.0247], ["O", "4c", 0.2662, 0.25, 0.7342], ["O", "4c", 0.2772, 0.25, 0.3744], ["O", "4c", 0.4902, 0.25, 0.1055]], "relaxed_in": "r²SCAN", "starting_structure": "a calculated one from the Alexandria database"}, "values": {"lines_allowed_by_symmetry": 48, "strongest_line_cm-1": 429, "strongest_line_percent_of_area": 13, "strongest_line_efficiency_1e-9_per_cm_per_sr": 20, "total_efficiency_1e-9_per_cm_per_sr": 150, "lines": [{"frequency_cm-1": 59, "symmetry": "B3g", "area_percent_of_strongest": "<1", "kinetic_energy_and_motion": "Si 80%; stretches Si–O"}, {"frequency_cm-1": 67, "symmetry": "B1g", "area_percent_of_strongest": 2, "kinetic_energy_and_motion": "Si 89%; stretches Si–O"}, {"frequency_cm-1": 90, "symmetry": "B2g", "area_percent_of_strongest": "<1", "kinetic_energy_and_motion": "Y 69%, O 27%"}, {"frequency_cm-1": 102, "symmetry": "Ag", "area_percent_of_strongest": 28, "kinetic_energy_and_motion": "Y 55%, O 29%, Si 16%"}, {"frequency_cm-1": 108, "symmetry": "Ag", "area_percent_of_strongest": 10, "kinetic_energy_and_motion": "Y 69%, O 22%"}, {"frequency_cm-1": 133, "symmetry": "B3g", "area_percent_of_strongest": "<1", "kinetic_energy_and_motion": "Y 73%"}, {"frequency_cm-1": 135, "symmetry": "B1g", "area_percent_of_strongest": 4, "kinetic_energy_and_motion": "Y 72%, O 22%"}, {"frequency_cm-1": 141, "symmetry": "Ag", "area_percent_of_strongest": 43, "kinetic_energy_and_motion": "Y 82%"}, {"frequency_cm-1": 156, "symmetry": "B1g", "area_percent_of_strongest": 5, "kinetic_energy_and_motion": "Y 92%"}, {"frequency_cm-1": 165, "symmetry": "B3g", "area_percent_of_strongest": 21, "kinetic_energy_and_motion": "Y 91%"}, {"frequency_cm-1": 175, "symmetry": "B2g", "area_percent_of_strongest": 1, "kinetic_energy_and_motion": "Y 77%, O 20%"}, {"frequency_cm-1": 182, "symmetry": "Ag", "area_percent_of_strongest": 35, "kinetic_energy_and_motion": "O 52%, Y 40%"}, {"frequency_cm-1": 193, "symmetry": "B2g", "area_percent_of_strongest": 14, "kinetic_energy_and_motion": "Y 51%, O 40%"}, {"frequency_cm-1": 216, "symmetry": "B2g", "area_percent_of_strongest": 3, "kinetic_energy_and_motion": "Y 74%, O 23%"}, {"frequency_cm-1": 251, "symmetry": "Ag", "area_percent_of_strongest": 26, "kinetic_energy_and_motion": "O 49%, Y 39%"}, {"frequency_cm-1": 252, "symmetry": "B2g", "area_percent_of_strongest": 5, "kinetic_energy_and_motion": "Y 52%, O 42%"}, {"frequency_cm-1": 260, "symmetry": "Ag", "area_percent_of_strongest": 45, "kinetic_energy_and_motion": "O 74%, Y 24%"}, {"frequency_cm-1": 263, "symmetry": "B2g", "area_percent_of_strongest": 15, "kinetic_energy_and_motion": "O 55%, Y 36%"}, {"frequency_cm-1": 278, "symmetry": "Ag", "area_percent_of_strongest": 13, "kinetic_energy_and_motion": "O 69%, Y 29%"}, {"frequency_cm-1": 283, "symmetry": "B2g", "area_percent_of_strongest": "<1", "kinetic_energy_and_motion": "O 74%, Si 19%"}, {"frequency_cm-1": 283, "symmetry": "B3g", "area_percent_of_strongest": 7, "kinetic_energy_and_motion": "O 80%, Y 19%"}, {"frequency_cm-1": 300, "symmetry": "B1g", "area_percent_of_strongest": 3, "kinetic_energy_and_motion": "O 75%, Y 23%"}, {"frequency_cm-1": 322, "symmetry": "Ag", "area_percent_of_strongest": 29, "kinetic_energy_and_motion": "Y 50%, O 42%"}, {"frequency_cm-1": 356, "symmetry": "B2g", "area_percent_of_strongest": 9, "kinetic_energy_and_motion": "O 68%, Si 19%"}, {"frequency_cm-1": 362, "symmetry": "B1g", "area_percent_of_strongest": 35, "kinetic_energy_and_motion": "O 97%"}, {"frequency_cm-1": 367, "symmetry": "B3g", "area_percent_of_strongest": 25, "kinetic_energy_and_motion": "O 98%"}, {"frequency_cm-1": 400, "symmetry": "Ag", "area_percent_of_strongest": 87, "kinetic_energy_and_motion": "O 97%"}, {"frequency_cm-1": 409, "symmetry": "B2g", "area_percent_of_strongest": 19, "kinetic_energy_and_motion": "O 91%"}, {"frequency_cm-1": 417, "symmetry": "B3g", "area_percent_of_strongest": 8, "kinetic_energy_and_motion": "O 94%"}, {"frequency_cm-1": 425, "symmetry": "Ag", "area_percent_of_strongest": 1, "kinetic_energy_and_motion": "O 99%"}, {"frequency_cm-1": 426, "symmetry": "B2g", "area_percent_of_strongest": 46, "kinetic_energy_and_motion": "O 89%"}, {"frequency_cm-1": 429, "symmetry": "B1g", "area_percent_of_strongest": 100, "kinetic_energy_and_motion": "O 97%"}, {"frequency_cm-1": 516, "symmetry": "B1g", "area_percent_of_strongest": "<1", "kinetic_energy_and_motion": "O 98%"}, {"frequency_cm-1": 521, "symmetry": "B2g", "area_percent_of_strongest": 7, "kinetic_energy_and_motion": "O 89%"}, {"frequency_cm-1": 527, "symmetry": "B3g", "area_percent_of_strongest": 3, "kinetic_energy_and_motion": "O 99%"}, {"frequency_cm-1": 537, "symmetry": "Ag", "area_percent_of_strongest": 10, "kinetic_energy_and_motion": "O 88%"}, {"frequency_cm-1": 568, "symmetry": "Ag", "area_percent_of_strongest": 28, "kinetic_energy_and_motion": "O 82%"}, {"frequency_cm-1": 570, "symmetry": "Ag", "area_percent_of_strongest": 3, "kinetic_energy_and_motion": "O 77%, Si 22%"}, {"frequency_cm-1": 579, "symmetry": "B2g", "area_percent_of_strongest": 1, "kinetic_energy_and_motion": "O 86%"}, {"frequency_cm-1": 603, "symmetry": "B2g", "area_percent_of_strongest": "<1", "kinetic_energy_and_motion": "O 89%"}, {"frequency_cm-1": 690, "symmetry": "B1g", "area_percent_of_strongest": "<1", "kinetic_energy_and_motion": "O 99%; stretches Si–O"}, {"frequency_cm-1": 690, "symmetry": "B3g", "area_percent_of_strongest": "<1", "kinetic_energy_and_motion": "O 99%; stretches Si–O"}, {"frequency_cm-1": 755, "symmetry": "B2g", "area_percent_of_strongest": "<1", "kinetic_energy_and_motion": "O 92%; stretches Si–O"}, {"frequency_cm-1": 757, "symmetry": "Ag", "area_percent_of_strongest": 22, "kinetic_energy_and_motion": "O 86%; stretches Si–O"}, {"frequency_cm-1": 789, "symmetry": "Ag", "area_percent_of_strongest": 14, "kinetic_energy_and_motion": "O 58%, Si 42%; stretches Si–O"}, {"frequency_cm-1": 877, "symmetry": "B2g", "area_percent_of_strongest": 11, "kinetic_energy_and_motion": "O 54%, Si 45%; stretches Si–O"}, {"frequency_cm-1": 930, "symmetry": "Ag", "area_percent_of_strongest": 36, "kinetic_energy_and_motion": "O 62%, Si 38%; stretches Si–O"}, {"frequency_cm-1": 969, "symmetry": "B2g", "area_percent_of_strongest": 1, "kinetic_energy_and_motion": "O 61%, Si 39%; stretches Si–O"}], "optical_modes_by_where_symmetry_allows_them": {"Raman": "16Ag + 8B1g + 16B2g + 8B3g", "infrared": "15B1u + 7B2u + 15B3u", "neither Raman nor infrared": "8Au"}, "mean_electronic_permittivity": 3.53}, "measured": ["Measured on Y2SiO5 (C2/c): electronic permittivity 3.12 (middle principal value, infrared generalized ellipsometry).", "Measured on Y2SiO5 (C2/c): electronic permittivity 3.16 (greatest principal value, infrared generalized ellipsometry)."], "ground_state": {"method": "r²SCAN", "program": "dft", "energy_above_hull_meV_per_atom": 80, "magnetic_order": "none"}, "notes_on_the_results": {"notes": ["The line at 400 cm⁻¹ is 87% as strong as the strongest, so a small error could make them change places.", "In the vibration at 429 cm⁻¹, with the largest move of an atom taken as 0.1 Å, the first-order changes of length include −0.08 to +0.08 Å for Y–O (2.23 to 2.48 Å long, and changing most at 2.30).", "For the three strongest lines, the sites with at least 15% of the kinetic energy are: O1 (77%) in the B1g line at 429 cm⁻¹; O5 (52%) and O3 (29%) in the Ag line at 400 cm⁻¹; O3 (44%) and O1 (17%) in the B2g line at 426 cm⁻¹. An element's sites are numbered in the structure's order.", "A separate calculation of its harmonic spectrum, by frozen waves, found no imaginary mode at its own wavevectors.", "The remaining notes are on the crystal's structure and ground state.", "The crystal lies 80 meV per atom above another structure of this formula, a measured one (COD 1542007) in space group C2/c."]}, "run_times": {"this_property": ["r²SCAN DFPT Γ-point phonons, permittivity and Born charges with their ground state (32 atoms, 32 k-points, further k-points of its own for the field's response): 91 s on 16 vCPUs (AMD EPYC).", "r²SCAN DFPT Raman tensors and χ⁽²⁾ with their ground state (32 atoms, 20 k-points, 36-point k-mesh for the density and further k-points of its own for the field's response): 98 s on 16 vCPUs (AMD EPYC).", "Together these used 50 vCPU-minutes."]}}